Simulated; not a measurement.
{"series": "Capture at the (+1/0) level of H_i in 4H-SiC, alone and with a neighbouring defect", "what_changes": "the neighbour", "about": "These values are gathered from the members' own records, and the series may have further members that aren't given here. A pair of members is compared in the methods that have both. The methods disagree on it if two put it in opposite orders, each by more than any stated margin, and it's otherwise too close to tell if one is within that margin. Signs are counted likewise. A percentage is null where the mean size is within the margin. Agreement between methods doesn't show that they're right.", "quantities": [{"quantity": "the level above the valence band, in eV", "methods_and_checks": ["DFT, in supercells of 120 to 224 sites, with the screened hybrid HSE06, r²SCAN with 1/ε∞ of exact exchange (DD-r²SCAN), the middle-range hybrid HISS and plain r²SCAN. Each has its own band edges and its own curves, along the line between the two charges' minima. A small v is a vacancy. HSE06's levels passed their lab check, missing 55 measured ones, mostly in Si, Ge and GaN, by 0.13 eV on average (10% of the gap), while HISS's and r²SCAN's failed it. HSE06's differences within a host missed by 0.14 eV, nearly their own mean size, its only three in oxides were about 0.4 eV too shallow, and no gate oxide or silicon nitride was checked."], "members": [{"member": "H_i", "note": "0 is never the stable charge. Its own record has further notes.", "HSE06": 2.34, "DD-r²SCAN": 2.45, "HISS": 2.73, "r²SCAN": 1.89}, {"member": "v_C–H_i", "note": "It lies on the quasi-cubic site of C.", "HSE06": 1.97, "DD-r²SCAN": 2.06, "r²SCAN": 1.54}, {"member": "C_Si–H_i", "note": "It lies on the hexagonal site of Si. Its own record has further notes.", "HSE06": 1.44, "DD-r²SCAN": 1.5, "HISS": 1.63, "r²SCAN": 1.06}, {"member": "C_i–H_i", "HSE06": 1.36, "DD-r²SCAN": 1.41, "HISS": 1.54, "r²SCAN": 0.96}, {"member": "H_i–N_i", "HSE06": 0.62, "DD-r²SCAN": 0.76, "HISS": 0.8, "r²SCAN": 0.32}, {"member": "N_C–H_i", "note": "It lies on the quasi-cubic site of C. +1 is never the stable charge.", "HSE06": 0.47, "DD-r²SCAN": 0.58, "r²SCAN": 0.1}, {"member": "O_C–H_i", "note": "It lies on the quasi-cubic site of C. Its own record has further notes.", "HSE06": 2.9, "DD-r²SCAN": 3.0, "HISS": 3.23, "r²SCAN": 2.45}, {"member": "Mg_Si–H_i", "note": "It lies on the quasi-cubic site of Si. Its own record has further notes. It's outside the gap in r²SCAN.", "HSE06": 0.22, "r²SCAN": 0.0}, {"member": "P_C–H_i", "note": "It lies on the quasi-cubic site of C. +1 is never the stable charge. Its own record has further notes.", "HSE06": 0.43, "DD-r²SCAN": 0.54, "HISS": 0.63, "r²SCAN": 0.09}, {"member": "Ti_Si–H_i", "note": "It lies on the quasi-cubic site of Si. 0 is never the stable charge. Its own record has further notes.", "HSE06": 2.1, "DD-r²SCAN": 2.24, "r²SCAN": 1.84}, {"member": "V_Si–H_i", "note": "It lies on the quasi-cubic site of Si.", "HSE06": 1.25, "DD-r²SCAN": 1.33, "HISS": 1.27, "r²SCAN": 1.05}, {"member": "Ge_Si–H_i", "note": "It lies on the quasi-cubic site of Si. 0 is never the stable charge. Its own record has further notes.", "HSE06": 2.36, "DD-r²SCAN": 2.46, "HISS": 2.75, "r²SCAN": 1.89}]}, {"quantity": "the mean of the two charges' relaxation energies, in eV", "methods_and_checks": ["DFT, in supercells of 120 to 224 sites, with the screened hybrid HSE06, r²SCAN with 1/ε∞ of exact exchange (DD-r²SCAN), the middle-range hybrid HISS and plain r²SCAN. Each has its own band edges and its own curves, along the line between the two charges' minima. A small v is a vacancy. These missed their lab check: 20 in HSE06, mostly in GaN, were too large by 0.17 eV on average (53% of their mean), as an offset and not a factor, though changes within a host were good to 28%."], "members": [{"member": "H_i", "note": "0 is never the stable charge. Its own record has further notes. HSE06's, DD-r²SCAN's, HISS's and r²SCAN's rest on an extended curve.", "HSE06": 1.98, "DD-r²SCAN": 2.13}, {"member": "v_C–H_i", "note": "It lies on the quasi-cubic site of C.", "HSE06": 0.43, "DD-r²SCAN": 0.45, "HISS": 0.49}, {"member": "C_Si–H_i", "note": "It lies on the hexagonal site of Si. Its own record has further notes.", "HSE06": 0.34, "DD-r²SCAN": 0.35, "HISS": 0.38, "r²SCAN": 0.32}, {"member": "C_i–H_i", "HSE06": 0.46, "DD-r²SCAN": 0.47, "HISS": 0.52}, {"member": "H_i–N_i", "HSE06": 0.5, "DD-r²SCAN": 0.5, "r²SCAN": 0.43}, {"member": "N_C–H_i", "note": "It lies on the quasi-cubic site of C. +1 is never the stable charge. r²SCAN's rests on an extended curve.", "HSE06": 0.77, "DD-r²SCAN": 0.78, "r²SCAN": 0.67}, {"member": "O_C–H_i", "note": "It lies on the quasi-cubic site of C. Its own record has further notes. HSE06's and r²SCAN's rest on an extended curve.", "HSE06": 0.45, "DD-r²SCAN": 0.47, "HISS": 0.52, "r²SCAN": 0.35}, {"member": "Mg_Si–H_i", "note": "It lies on the quasi-cubic site of Si. Its own record has further notes.", "DD-r²SCAN": 0.3}, {"member": "P_C–H_i", "note": "It lies on the quasi-cubic site of C. +1 is never the stable charge. Its own record has further notes.", "HISS": 0.73, "r²SCAN": 0.43}, {"member": "Ti_Si–H_i", "note": "It lies on the quasi-cubic site of Si. 0 is never the stable charge. Its own record has further notes.", "HSE06": 0.65, "DD-r²SCAN": 0.65}, {"member": "V_Si–H_i", "note": "It lies on the quasi-cubic site of Si.", "r²SCAN": 0.45}, {"member": "Ge_Si–H_i", "note": "It lies on the quasi-cubic site of Si. 0 is never the stable charge. Its own record has further notes. HSE06's, DD-r²SCAN's, HISS's and r²SCAN's rest on an extended curve.", "DD-r²SCAN": 2.16, "r²SCAN": 2.05}]}, {"quantity": "the classical barrier to capturing an electron, in eV, where the level is in the gap and the curves give one under 2.5", "methods_and_checks": ["DFT, in supercells of 120 to 224 sites, with the screened hybrid HSE06, r²SCAN with 1/ε∞ of exact exchange (DD-r²SCAN), the middle-range hybrid HISS and plain r²SCAN. Each has its own band edges and its own curves, along the line between the two charges' minima. A small v is a vacancy. These missed their lab check: half of 16 in HSE06 were 0.12 to 2.3 eV where the measured activation energy is under 0.09, so a high one doesn't show that the real capture is slow."], "members": [{"member": "H_i", "note": "0 is never the stable charge. Its own record has further notes. HSE06's, DD-r²SCAN's, HISS's and r²SCAN's rest on an extended curve."}, {"member": "v_C–H_i", "note": "It lies on the quasi-cubic site of C. HSE06's and r²SCAN's rest on an extended curve."}, {"member": "C_Si–H_i", "note": "It lies on the hexagonal site of Si. Its own record has further notes."}, {"member": "C_i–H_i", "note": "HSE06's and r²SCAN's rest on an extended curve."}, {"member": "H_i–N_i"}, {"member": "N_C–H_i", "note": "It lies on the quasi-cubic site of C. +1 is never the stable charge."}, {"member": "O_C–H_i", "note": "It lies on the quasi-cubic site of C. Its own record has further notes. HSE06's, DD-r²SCAN's, HISS's and r²SCAN's rest on an extended curve.", "HSE06": 0.03, "DD-r²SCAN": 0.0, "HISS": 0.0, "r²SCAN": 0.02}, {"member": "Mg_Si–H_i", "note": "It lies on the quasi-cubic site of Si. Its own record has further notes. HSE06's is over 2.5."}, {"member": "P_C–H_i", "note": "It lies on the quasi-cubic site of C. +1 is never the stable charge. Its own record has further notes."}, {"member": "Ti_Si–H_i", "note": "It lies on the quasi-cubic site of Si. 0 is never the stable charge. Its own record has further notes. HSE06's, DD-r²SCAN's, HISS's and r²SCAN's rest on an extended curve.", "r²SCAN": 0.08}, {"member": "V_Si–H_i", "note": "It lies on the quasi-cubic site of Si. r²SCAN's rests on an extended curve."}, {"member": "Ge_Si–H_i", "note": "It lies on the quasi-cubic site of Si. 0 is never the stable charge. Its own record has further notes. HSE06's, DD-r²SCAN's, HISS's and r²SCAN's rest on an extended curve."}]}, {"quantity": "the classical barrier to capturing a hole, in eV, where the level is in the gap and the curves give one under 2.5", "methods_and_checks": ["DFT, in supercells of 120 to 224 sites, with the screened hybrid HSE06, r²SCAN with 1/ε∞ of exact exchange (DD-r²SCAN), the middle-range hybrid HISS and plain r²SCAN. Each has its own band edges and its own curves, along the line between the two charges' minima. A small v is a vacancy. These missed their lab check: half of 16 in HSE06 were 0.12 to 2.3 eV where the measured activation energy is under 0.09, so a high one doesn't show that the real capture is slow."], "members": [{"member": "H_i", "note": "0 is never the stable charge. Its own record has further notes.", "HSE06": 0.03, "DD-r²SCAN": 0.03, "HISS": 0.02}, {"member": "v_C–H_i", "note": "It lies on the quasi-cubic site of C."}, {"member": "C_Si–H_i", "note": "It lies on the hexagonal site of Si. Its own record has further notes."}, {"member": "C_i–H_i"}, {"member": "H_i–N_i", "HSE06": 0.01, "DD-r²SCAN": 0.04, "HISS": 0.03, "r²SCAN": 0.01}, {"member": "N_C–H_i", "note": "It lies on the quasi-cubic site of C. +1 is never the stable charge. r²SCAN's rests on an extended curve.", "HSE06": 0.02, "DD-r²SCAN": 0.0, "HISS": 0.01}, {"member": "O_C–H_i", "note": "It lies on the quasi-cubic site of C. Its own record has further notes. HSE06's is over 2.5."}, {"member": "Mg_Si–H_i", "note": "It lies on the quasi-cubic site of Si. Its own record has further notes. DD-r²SCAN's rests on an extended curve. In HISS the carrier moves to other atoms on the way to the valence band, and the curves follow it.", "HSE06": 0.0, "DD-r²SCAN": 0.01, "HISS": 0.0}, {"member": "P_C–H_i", "note": "It lies on the quasi-cubic site of C. +1 is never the stable charge. Its own record has further notes.", "HSE06": 0.0, "DD-r²SCAN": 0.01, "HISS": 0.0, "r²SCAN": 0.06}, {"member": "Ti_Si–H_i", "note": "It lies on the quasi-cubic site of Si. 0 is never the stable charge. Its own record has further notes. HSE06's is not found, as the level stops moving."}, {"member": "V_Si–H_i", "note": "It lies on the quasi-cubic site of Si. DD-r²SCAN's and HISS's rest on an extended curve."}, {"member": "Ge_Si–H_i", "note": "It lies on the quasi-cubic site of Si. 0 is never the stable charge. Its own record has further notes.", "HSE06": 0.03, "DD-r²SCAN": 0.03, "HISS": 0.03}]}]}